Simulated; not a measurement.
{"formula": "MnSn2", "space_group": "I4/mcm", "property": "relaxed structure and ground state", "method": {"name": "AM05", "program": "VASP 6.6.1", "in_general": "The crystal is relaxed with density functional theory in VASP, a plane-wave PAW code, using AM05, a GGA functional, with spin. DFT starts from a learned potential's guess (PET-MAD or PET-OMat) where that lies near the starting structure, and from the starting structure too where the guess goes far. A few collinear magnetic orders are tried wherever a moment survives, and the relaxation keeps the starting symmetry unless such an order lowers it. All this is at 0 K, for perfectly ordered crystals, without zero-point energy, spin–orbit coupling, a Hubbard U or long-range dispersion forces. VASP gives the energies, forces and stresses, and our own optimiser moves the atoms and the cell, with the stress corrected for the finite cutoff."}, "caution": "Some of these results are doubtful; see the notes after them.", "structure": {"cell": {"a": 6.491, "c": 5.312}, "sites": [["Mn", "4a", 0, 0, 0.25], ["Sn", "8h", 0.1643, 0.6643, 0]], "relaxed_in": "AM05", "starting_structure": "a measured one from the Crystallography Open Database", "before_relaxation": {"space_group": "I4/mcm", "cell": {"a": 6.644, "c": 5.421}, "sites": [["Mn", "4a", 0, 0, 0.25], ["Sn", "8h", 0.1614, 0.6614, 0]]}}, "values": {"volume_Å3_per_atom": 18.65, "density_g_per_cm3": 8.68, "formation_energy_eV_per_atom": -0.043, "band_gap_eV": 0.0, "magnetic_order": "ferromagnetic", "net_spin_moment_μB_per_formula_unit": 2.04, "largest_atomic_spin_moment_μB": 2.19}, "measured": ["Measured at 157 K: a = 6.644 Å and c = 5.421 Å (Dong and DiSalvo, Acta Crystallographica E, 2005; COD 2207460). The relaxed volume is 6.5% smaller. In the measured cell, the relaxed fractional coordinates put every atom within 0.03 Å of its measured place."], "notes_on_the_results": {"notes": ["Relaxed MnSn₂: space group I4/mcm, 6 atoms in the primitive cell, 18.65 Å³ per atom, 8.68 g/cm³", "Neighbours: Mn has 2 Mn at 2.66 Å and 8 Sn at 2.77 Å. Sn has 4 Mn at 2.77 Å and 11 Sn at 3.02 to 3.43 Å.", "Formation energy: −0.043 eV per atom, from fcc Mn (space group Fm-3m, not its usual form) and grey Sn (space group Fd-3m).", "Magnetism: undecided, since the lowest states are too close to rank with confidence. One has opposed spins and no net moment, and the results here are for another, which is ferromagnetic, with a net moment of 2.04 μB per formula unit (μ₀M = 0.425 T). The moments within atomic spheres, whose radii are about 0.4 of each atom's shortest bond and so grow with it, are Mn 2.19, Sn −0.06 μB.", "This is the lowest state found from 16 collinear starts. On the structure relaxed from parallel spins, rougher runs with fewer k-points give the states these energies in meV per Mn, by the share of Mn–Mn pairs that are opposed: none at 2.66 Å and 1/4 at 4.59 Å, −2.6; parallel, 0; none at 2.66 Å and half at 4.59 Å, +13.8; half at 2.66 Å and all at 4.59 Å, +37; all at 2.66 Å and all at 4.59 Å, +153. With each relaxed and with the full k-points, the best other state lies 4.2 meV per Mn higher. The list leaves out further states, from +81 up.", "Band gap (AM05): none, so it is a metal. The density of states at the Fermi level, averaged over about 0.1 eV, is 0.57 per eV per atom. Its spin polarisation is 29%, in favour of the minority spin."]}, "run_times": {"this_calculation": ["VASP, AM05 single point, 19 runs: from 24 s (6 atoms, 6×6×6 k-mesh, light settings) to 4.8 min (12 atoms, 108 k-points, spin-polarised, light settings) on 16 vCPUs, summing to 37 min.", "VASP, AM05 single point, 4 runs (24 atoms, spin-polarised): from 4.0 min (64 k-points, light settings) to 20 min (128 k-points) on 32 vCPUs, summing to 45 min.", "The learned potential PET-OMat, finite-difference Hessian to precondition DFT's relaxation, 6 runs: from 7 s (6 atoms) to 11 s (24 atoms) on 4 vCPUs (AMD EPYC), summing to 56 s.", "VASP, AM05 relaxation, 5 runs (spin-polarised): from 3.0 min (6 atoms, 192 k-points, 4 steps) to 33 min (12 atoms, 108 k-points, 8 steps) on 16 vCPUs, summing to 65 min.", "VASP, AM05 relaxation (24 atoms, 48 k-points, spin-polarised, 3 steps): 39 min on 32 vCPUs (AMD EPYC).", "VASP, AM05 single point with band energies (6 atoms, 8×8×8 k-mesh, bands at 106 k-points, spin-polarised): 3.7 min on 16 vCPUs (AMD EPYC).", "Together these used 73 vCPU-hours."]}}